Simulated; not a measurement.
{"formula": "Rb4Hg3F10", "space_group": "I4/mmm", "property": "relaxed structure and formation energy", "method": {"name": "r²SCAN", "program": "dft", "known_error": "On oxides and halides in our tests, it missed measured formation enthalpies by 0.07 eV per atom and volumes by 1% on average. Its competing phases and elements may have used any of our builds. Put on one zero, their energies agreed within 0.13 meV per atom in nine of ten, but about one magnetic run in fifty ended in another state."}, "notes": ["A learned potential took the relaxation's first steps, and DFT finished it. No distortion of lower symmetry was looked for, except any that an order of spins or orbitals brings, so the crystal may be unstable against one.", "The values with spin–orbit coupling rest on a further run, with no atom moved. All the others leave it out.", "The hull is built from a list of measured and predicted phases of these elements, in the same method. Most of those were relaxed by a learned potential and then loosely by DFT, which in a few left the potential's cell as it was.", "A label such as Rb1 counts that element's sites, in the structure's order.", "The formation energy is relative to bcc Rb, solid Hg and F₂ molecules.", "Our list of phases has no other structure of this formula, so none was compared.", "The gap of a halide in r²SCAN is typically 25 to 35% too narrow, by our tests.", "With spin–orbit coupling a gap in r²SCAN is usually too narrow, so it needn't be nearer the real one than the gap without."], "structure": {"cell": {"a": 4.559, "c": 31.697}, "sites": [["Rb", "4e", 0, 0, 0.2989], ["Rb", "4e", 0, 0, 0.4304], ["Hg", "2a", 0, 0, 0], ["Hg", "4e", 0, 0, 0.1431], ["F", "4c", 0, 0.5, 0], ["F", "4e", 0, 0, 0.0714], ["F", "4e", 0, 0, 0.2136], ["F", "8g", 0, 0.5, 0.1397]], "relaxed_in": "r²SCAN", "before_relaxation": {"source": "a calculated one from the Alexandria database", "space_group": "I4/mmm", "cell": {"a": 4.647, "c": 32.266}, "sites": [["Rb", "4e", 0, 0, 0.2982], ["Rb", "4e", 0, 0, 0.4304], ["Hg", "2a", 0, 0, 0], ["Hg", "4e", 0, 0, 0.143], ["F", "4c", 0, 0.5, 0], ["F", "4e", 0, 0, 0.0713], ["F", "4e", 0, 0, 0.2136], ["F", "8g", 0, 0.5, 0.1404]]}}, "values": {"formation_energy_eV_per_atom": -2.254, "energy_above_hull_meV_per_atom": 6, "cohesive_energy_eV_per_atom": 3.03, "band_gap_eV": 1.5, "gap_is_direct": false, "least_direct_gap_eV": 3.22, "density_g_per_cm3": 5.71, "volume_Å3_per_atom": 19.38, "magnetic_order": "none", "formation_energy_with_spin_orbit_eV_per_atom": -2.244, "band_gap_with_spin_orbit_eV": 1.39, "least_direct_gap_with_spin_orbit_eV": 3.08, "dimensions_of_bonding": 3, "is_polar": false, "nearest_neighbours_Å": {"Hg–F": 2.24, "Rb–F": 2.7}, "neighbours": {"Rb1": "9 F (1 at 2.70, 4 at 3.00 and 4 at 3.25 Å)", "Rb2": "12 F (4 at 3.17, 4 at 3.18 and 4 at 3.22 Å) [RbF₁₂ cuboctahedron]", "Hg1 and Hg2": "6 F at 2.24 to 2.28 Å [HgF₆ octahedron]", "F1, F2 and F4": "2 Hg at 2.26 to 2.28 Å (175 to 180° apart) and 4 Rb at 3.00 to 3.22 Å", "F3": "1 Hg at 2.24 Å and 5 Rb (1 at 2.70 and 4 at 3.25 Å)"}, "shortest_distances_of_other_pairs_Å": {"Rb–Hg": 3.71}, "lowest_mixture_of_other_formulas": [{"formula": "RbHgF3", "space_group": "Pnma", "share_of_atoms": 0.784, "formation_energy_eV_per_atom": -2.174, "structure_is_by_analogy": true}, {"formula": "Rb4HgF6", "space_group": "R-3c", "share_of_atoms": 0.216, "formation_energy_eV_per_atom": -2.569, "structure_is_from": "Alexandria"}], "energy_above_that_mixture_meV_per_atom": 6}, "notes_on_the_results": {"notes": ["Through its 6 F, Hg1 shares corners with 6 Hg (Hg–F–Hg 180°). Through its 6 F, Hg2 shares corners with 5 Hg (Hg–F–Hg 175 to 180°). That count leaves out Rb.", "The RbHgF₃ in the mixture lies 11 meV per atom below a measured form, which is in space group Pm-3m (COD 1527534).", "The relaxed crystal is itself among the listed phases, one from Alexandria.", "No moments survive from a start with parallel spins.", "The band gap is indirect, from the zone-boundary point k = (0.5, 0.5, 0) to Γ. The least direct gap lies at a point near k = (0.19, 0, 0.11). Here k is in the reciprocal axes of the conventional cell."]}, "run_times": {"relaxation_and_ground_state": ["The learned potential PET-MAD, first guess at the structure, which DFT may not use (17 atoms): 11 s on 4 vCPUs (AMD EPYC).", "r²SCAN single point, 3 runs (17 atoms): from 6 s (25 k-points) to 14 s (128 k-points) on 4 vCPUs (AMD EPYC), summing to 34 s.", "r²SCAN relaxation (17 atoms, 25 k-points, 5 steps): 14 s on 4 vCPUs (AMD EPYC).", "r²SCAN single point with band energies (17 atoms, 25 k-points, bands at 49 k-points): 11 s on 16 vCPUs (AMD EPYC).", "r²SCAN single point with band energies, 2 runs (17 atoms, 25 k-points): 13 s (bands at 15 k-points) and 20 s (bands at 39 k-points) on 4 vCPUs (AMD EPYC).", "r²SCAN+SOC single point with band energies, 2 runs (17 atoms, 25 k-points): 10 s (with a search for the band edges over many further k-points) and 11 s (bands at 11 k-points) on 16 vCPUs (AMD EPYC).", "Together these used 15 vCPU-minutes."]}}